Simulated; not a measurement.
{"formula": "CrRuAs2", "space_group": "Pmn2_1", "property": "magnetic moments under pressure", "method": {"name": "r²SCAN, from cells of slightly less and more volume with the shape and atoms relaxed, at 0 K", "program": "dft", "known_error": "In our tests of r²SCAN on three strongly magnetic metals, the net moment's fall with pressure was within 12% of the measured one in two of them, but three times too small in YFe₂, and in 29 crystals whose d ln m/d ln V was 1 or more, another meta-GGA found no magnetic order in half, and typically differed by a factor of two in the rest."}, "notes": ["The remaining notes are on the crystal's structure and ground state.", "r²SCAN puts the magnetic metals Cr, Fe and Co too low in energy beside many of their compounds, so one that has been made can seem unstable, most of all where that element is among its competing phases.", "r²SCAN can give a metal moments that are too large, or that the real one lacks, and can choose the wrong order."], "structure": {"cell": {"a": 3.615, "b": 5.579, "c": 6.176}, "sites": [["Cr", "2a", 0, 0.244, 0], ["Ru", "2a", 0, 0.7493, 0.0954], ["As", "2a", 0, 0.0602, 0.3801], ["As", "2a", 0, 0.5474, 0.7142]], "relaxed_in": "r²SCAN", "starting_structure": "a calculated one from the Open Quantum Materials Database"}, "values": {"log_moment_slope_with_log_volume": 0.97, "hydrostatic_bulk_modulus_GPa": 138}, "ground_state": {"method": "r²SCAN", "program": "dft", "energy_above_hull_meV_per_atom": 29, "magnetic_order": "ferromagnetic"}, "notes_on_the_results": {"notes": ["With 2% less and more volume (steps of 0.02 in ln V), and the shape and atoms relaxed, in the same magnetic order, the pressure changes by +2.90 and −2.61 GPa, which is a bulk modulus of 138 GPa. Each 1% of volume changes a by 0.42%, b by 0.24% and c by 0.35%.", "The integral of the spin density's size, which is 0.93 μB per atom, changes by −1.96% when squeezed and by +1.93% when stretched, so d ln m/d ln V is 0.97. The net moment changes by −0.036 and +0.038 μB per formula unit."]}, "run_times": {"this_property": ["r²SCAN relaxation in a fixed cell, 6 runs (8 atoms, 672 k-points, spin-polarised): from 31 s (2 steps) to 78 s (4 steps) on 16 vCPUs (AMD EPYC), summing to 5.5 min."]}}